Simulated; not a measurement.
{"formula": "NbPd5", "space_group": "Cmmm", "property": "orbital make-up of the electronic states", "method": {"name": "r²SCAN, with Löwdin's projections of the states", "program": "our DFT code", "known_error": "In our tests on 61 crystals, our DFT code and VASP agreed within 0.05 eV on a centre and 1 point on a share nine times in ten, but another choice of orbitals often changes a share by 10 to 60% of itself, and typically moves a centre by 0.1 eV, or by 0.3 for an early metal's d and 0.7 for a metal's p."}, "notes": ["Our DFT code projects the states on free atoms' orbitals, made orthogonal by Löwdin's method, and our own script averages over energy, so counts and shares are approximate.", "A shell's centre is the mean energy of the middle 80% of its filled states, over all its element's atoms, and its marks are the means around their 10% and 90% points. Its count includes its share of the bonds, so a formally empty shell has one too.", "Energies are from the Fermi level, and states are counted down to −12 eV, or −17 for Nb 4d. A shell may have gaps between its marks, so its centre is a mean and needn't be a level. Weight in a distant band can pull a mark far out, and the centre too.", "Densities of states are of both spins, and are converged to about 5%, except beside narrow peaks and in dips. Those at the Fermi level are averaged over about 0.1 eV, so beside a steep edge they take in its tail.", "The rest of the states lies in shells that aren't named, such as most elements' outer s, or in no orbital, as between the atoms. Most metals' empty p shells aren't projected on, so their neighbours' counts and shares take in part of that weight."], "values": {"filled_shells": {"Nb 4d": {"electrons_per_atom": 3.9, "centre_eV": -3.44, "lower_mark_eV": -5.5, "upper_mark_eV": -0.8}, "Pd 4d": {"electrons_per_atom": 9.2, "centre_eV": -3.18, "lower_mark_eV": -5.2, "upper_mark_eV": -1.2}}, "states_at_the_fermi_level_per_eV_per_atom": 0.56, "mean_states_per_eV_per_atom_in_ranges_from_the_fermi_level": {"−1.5 to 0 eV": 0.9, "−0.3 to 0 eV": 0.46, "0 to 0.3 eV": 0.62, "0 to 1.5 eV": 0.78}, "shares_at_the_fermi_level_percent": {"Pd 4d": 44, "Nb 4d": 34, "the rest": 22}, "states_at_the_fermi_level_per_eV_per_atom_of_its_element": {"Nb 4d": 1.14, "Pd 4d": 0.29}}, "structure": {"cell": {"a": 3.953, "b": 11.651, "c": 3.961}, "sites": [["Nb", "2a", 0, 0, 0], ["Pd", "2c", 0.5, 0, 0.5], ["Pd", "4i", 0, 0.3399, 0], ["Pd", "4j", 0, 0.1642, 0.5]], "relaxed_in": "r²SCAN", "starting_structure": "a calculated one, made by putting other elements into a structure from the Materials Project or the Crystallography Open Database and relaxing it with the learned potential PET-OMat"}, "ground_state": {"method": "r²SCAN", "program": "our DFT code", "energy_above_hull_meV_per_atom": 0, "magnetic_order": "none"}, "notes_on_the_results": {"notes": ["Within 1.5 eV of the Fermi level the density of states, per eV and atom and averaged over about 0.1 eV, is highest (1.48) at the lower end of that range. Within 1.5 eV of the Fermi level it is lowest (0.43) at +0.40 eV."]}, "run_times": {"this_property": ["Our DFT code, r²SCAN single point with density of states (6 atoms, 900 k-points, 5,508-point k-mesh for the density of states): 21 s on 16 vCPUs (AMD EPYC)."]}}